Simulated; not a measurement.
{"formula": "TiMoCr4", "space_group": "F-43m", "property": "plasma frequency and Fermi velocity", "method": {"name": "r²SCAN", "program": "The DFT code and BoltzTraP2 26.3.1", "known_error": "In our tests on 28 metals, its plasma frequencies missed the measured ones by 13% in the median and were mostly too high, most of all in the magnets Fe and FeSn, at 1.7 and 2.6 times the measured."}, "notes": ["BoltzTraP2 interpolated the bands from 104 irreducible k-points. The sums over the Fermi surface are at 300 K, without spin–orbit coupling. The plasma frequency is Drude's, unscreened. All electrons are taken to have one mean free path λ, which isn't calculated. Correlations that make electrons heavier are left out.", "The remaining notes are on the crystal's structure and ground state.", "r²SCAN puts the magnetic metals Cr, Fe and Co too low in energy beside many of their compounds, so one that has been made can seem unstable, most of all where that element is among its competing phases."], "values": {"plasma_frequency_eV": 3.94, "rms_fermi_velocity_1e5_m_per_s": 2.78, "resistivity_times_mean_free_path_1e-16_ohm_m2": 9.61}, "structure": {"cell": {"a": 6.791}, "sites": [["Ti", "4a", 0, 0, 0], ["Mo", "4c", 0.25, 0.25, 0.25], ["Cr", "16e", 0.6248, 0.6248, 0.6248]], "relaxed_in": "r²SCAN", "starting_structure": "a calculated one from the Alexandria database"}, "ground_state": {"method": "r²SCAN", "program": "dft", "energy_above_hull_meV_per_atom": 205, "magnetic_order": "none"}, "notes_on_the_results": {"notes": ["On their own k-mesh, these sums have 1.00 states per eV and atom at the Fermi level."]}, "run_times": {"this_property": ["r²SCAN single point with band energies, 3 runs (6 atoms, 8×8×8 k-mesh): from 8 s (bands at 45 k-points) to 26 s (bands at 320 k-points) on 4 vCPUs (AMD EPYC), summing to 45 s.", "BoltzTraP2, band interpolation and Boltzmann transport, 2 runs (6 atoms, 5 bands): 6 s (45 irreducible k-points) and 7 s (104 irreducible k-points) on 4 vCPUs (AMD EPYC).", "Together these used 3.9 vCPU-minutes."]}}